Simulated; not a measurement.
{"material": "amorphous SiO₂/largely crystalline HfO₂ with an oxide layer of 50% Sr and 50% Y", "family": "dipole layers between amorphous silica and largely crystalline hafnia", "design": {"dopant": "Sr", "codopant": "Y", "share": 50}, "added_cations_1e14_per_cm2": {"Sr": 3.63, "Y": 3.63}, "method": "Learned potentials made this structure. NEP89 quenched the two films, and PET-MAD relaxed them, and then, with every mass set to 25 u, melted the middle of the stack at 5000 K, held it at 3200 K for 4.5 ps, cooled it to 1400 K in 9 ps and then to 100 K, and relaxed it. r²SCAN at 500 eV (PAW, Γ point, dipole correction) then relaxed it for up to 12 steps, towards 0.12 eV/Å. Atoms tagged 0 stayed where the potentials put them, and those tagged 2 moved as one body. The undoped stacks' and crystalline oxides' values were calculated beforehand in the DFT code, with the same PAW files. A threshold shift is the vacuum step of a blank, which is the same stack with a layer of HfO₂, less this stack's.", "check_against_measurements": "This method missed its check: for six elements, differences between mean shifts were 0.32 V off, where 0.25 was allowed and predicting no change gives 0.44. That supports a large change's direction, and not its size. The other quantities are unchecked. Measured with Sr alone, in other stacks: the most negative of five caps of unknown dose (Kirsch et al., Applied Physics Letters, 2008), whose shifts were 0.25 to 0.6 V in size (Sivasubramani et al., VLSI Symposium 2007). Measured with Y alone, in other stacks: −0.14 V for 0.1 nm of its oxide, and −0.22 V for 0.7 nm (Zheng et al., IEEE Transactions on Electron Devices, 2022).", "limits": "There is no silicon channel, gate metal or fixed charge, and the layer was put at the interface by hand. The potentials have no explicit long-range electrostatics. PET-MAD's energies favour large dipoles more than r²SCAN's do, so it probably exaggerates differences between layers. The slab's free faces can set its gap. The melt's height is fixed by an assumed volume for each oxide, which the added thickness mostly repeats.", "note": "This is one small glass. Its step scatters from glass to glass by 0.6 to 1.2 V, depending on the layer, so only the mean of many is a prediction. A state's shares are as the DFT code divides it among the atoms, and another division would give other shares.", "zero_of_the_shifts": "The blank only adds HfO₂ to HfO₂, which should shift nothing, yet its vacuum step lies 0.26 ± 0.05 V from that of the stack with no layer, for an unknown cause. So the zero of these shifts is unsure by about that much, and those from the blank were mostly more negative than the measured ones.", "threshold_shift_of_all_cells_V": {"mean": -0.611, "standard_error": 0.078, "cells": 128, "mean_from_the_stack_with_no_layer": -0.346}, "r2SCAN": {"vacuum_step_hafnia_less_silica_eV": -1.5, "slab_gap_eV": 3.322, "highest_filled_state_shares": {"Si": 0.03, "O": 0.95, "Hf": 0.0, "Y": 0.0, "Sr": 0.02}, "lowest_empty_state_shares": {"Si": 0.0, "O": 0.4, "Hf": 0.6, "Y": 0.0, "Sr": 0.0}, "threshold_shift_V": -0.582, "largest_force_left_eV_per_angstrom": 0.084, "dopants": {"Sr": {"effective_coordination_number": 4.19, "oxygen_bond_angstrom": 2.438, "share_of_its_oxygens_on_Si": 0.94, "share_of_its_oxygens_on_Hf": 0.18}, "Y": {"effective_coordination_number": 5.31, "oxygen_bond_angstrom": 2.272, "share_of_its_oxygens_on_Si": 0.4, "share_of_its_oxygens_on_Hf": 0.75}}, "Si_O_Si_bridges": 41, "oxygens_on_one_Si": 14, "O_O_bonds": 0}, "structure_from_the_learned_potentials": {"cell_angstrom": [10.5, 10.5, 29.0], "elements": "Si Si Si O O Si O Si O O O O O Si O Si O Si O O O Si O O Si O O O O O Si Si Si O Si Si O Si O O O O Si O Si O O O O O Si Si O O O Si Si O O O Si O O Si O O O O O O O O Hf O O O Hf O O O O O O O O O O O Hf Hf O O O O Hf O Hf Hf Hf Hf Hf O O O O Hf O Hf O Hf Hf O O O O Hf O O Hf O Hf Hf Hf O O Hf Hf O Hf Hf O O O O Hf O O O O O O O O O Y O O O O O Y Sr O O Sr O Sr O Sr Y O Y", "tags": "100000100111101010100010000011111100110000011010001111111110111101101000122212212212222111111221112121211212122211211122211221112212212111221221111111111111111111", "positions_angstrom": [[5.901, 8.919, 14.298], [4.351, 6.326, 8.706], [2.448, 8.462, 7.857], [2.838, 4.144, 6.017], [7.627, 9.33, 5.159], [5.653, 1.527, 7.606], [5.204, 0.729, 8.903], [7.677, 0.293, 5.854], [6.146, 0.677, 6.287], [2.548, 6.093, 17.857], [8.095, 10.078, 18.674], [3.823, 6.222, 10.223], [6.867, 10.224, 14.337], [7.079, 5.138, 5.959], [5.238, 1.377, 12.303], [1.261, 4.443, 6.267], [2.042, 6.329, 12.163], [0.442, 7.311, 6.208], [2.91, 1.538, 9.685], [1.574, 8.473, 6.474], [0.241, 3.421, 5.466], [9.214, 2.897, 5.782], [8.893, 5.303, 12.09], [8.537, 1.519, 5.123], [8.112, 7.9, 5.789], [5.745, 7.101, 8.548], [7.882, 7.853, 7.41], [10.353, 6.924, 7.658], [1.816, 4.429, 10.309], [3.325, 0.128, 15.128], [10.474, 7.73, 9.135], [9.362, 10.255, 10.657], [8.389, 4.914, 10.638], [0.328, 6.398, 9.974], [7.291, 6.694, 8.399], [4.309, 4.074, 6.695], [4.068, 9.884, 10.77], [8.298, 0.078, 13.55], [3.362, 9.729, 8.205], [4.557, 2.524, 7.008], [8.149, 4.062, 5.398], [8.451, 0.153, 7.271], [8.473, 1.536, 8.14], [9.413, 8.757, 9.865], [3.73, 0.217, 9.424], [7.405, 5.312, 7.551], [1.357, 8.552, 9.048], [3.285, 7.091, 7.771], [7.002, 2.208, 8.21], [9.685, 7.836, 5.355], [4.361, 0.073, 12.218], [1.891, 6.828, 13.683], [8.097, 6.397, 9.766], [6.709, 7.521, 14.366], [0.842, 0.312, 14.539], [3.176, 8.984, 15.137], [2.257, 0.923, 14.161], [8.922, 0.976, 9.614], [0.242, 0.075, 11.305], [4.376, 4.826, 8.13], [2.878, 5.331, 11.208], [9.684, 4.123, 9.839], [3.724, 4.252, 12.007], [0.531, 4.884, 9.389], [0.984, 4.418, 7.886], [7.082, 4.073, 10.499], [2.817, 0.604, 12.683], [9.368, 2.627, 7.38], [9.22, 9.449, 14.298], [7.318, 6.586, 5.225], [1.026, 5.926, 5.629], [5.529, 4.662, 5.77], [1.5, 2.905, 19.755], [3.871, 6.353, 22.055], [6.358, 1.106, 23.814], [3.871, 9.852, 22.056], [4.022, 4.576, 18.182], [6.4, 6.353, 21.857], [1.153, 6.349, 21.878], [5.227, 4.642, 20.053], [6.357, 4.604, 23.811], [3.558, 1.099, 23.875], [8.797, 1.591, 13.763], [8.798, 8.101, 23.877], [1.112, 4.599, 23.834], [6.358, 8.109, 23.807], [9.127, 2.846, 22.062], [0.016, 1.014, 20.171], [1.43, 9.864, 19.754], [4.004, 1.162, 18.648], [2.605, 4.612, 19.932], [0.129, 2.82, 18.265], [5.249, 6.526, 18.134], [6.4, 9.86, 21.853], [2.409, 6.35, 23.458], [9.61, 7.878, 16.561], [9.256, 8.07, 18.576], [6.541, 3.013, 19.752], [10.245, 1.098, 22.357], [6.439, 9.67, 19.754], [7.65, 9.851, 23.442], [2.727, 8.238, 13.786], [1.154, 9.851, 21.876], [7.782, 4.66, 19.896], [2.416, 5.727, 14.764], [2.409, 2.848, 23.457], [7.716, 7.972, 19.902], [10.242, 4.598, 22.36], [5.209, 8.085, 20.202], [7.65, 6.35, 23.444], [2.409, 9.85, 23.458], [9.127, 9.849, 22.06], [0.099, 9.693, 18.148], [8.093, 2.562, 18.539], [6.402, 2.849, 21.854], [9.447, 1.062, 18.405], [5.301, 2.806, 18.236], [10.473, 8.146, 20.225], [7.65, 2.847, 23.443], [3.558, 8.1, 23.874], [4.989, 4.602, 22.338], [1.46, 6.275, 19.762], [6.571, 6.34, 19.693], [1.155, 2.844, 21.875], [3.873, 2.851, 22.058], [9.298, 4.46, 18.44], [10.478, 9.533, 15.847], [10.431, 6.275, 18.413], [4.988, 8.104, 22.336], [4.99, 1.102, 22.337], [4.741, 8.555, 15.586], [1.114, 8.101, 23.834], [8.796, 4.597, 23.875], [0.027, 4.521, 20.192], [10.243, 8.1, 22.36], [7.858, 6.226, 17.92], [2.651, 1.194, 20.165], [2.687, 10.201, 18.19], [1.114, 1.102, 23.834], [8.8, 1.097, 23.876], [2.84, 2.837, 18.086], [9.128, 6.35, 22.065], [3.556, 4.602, 23.872], [5.525, 1.11, 20.195], [10.19, 2.46, 15.107], [2.445, 8.065, 19.797], [0.382, 7.126, 14.193], [5.223, 9.975, 18.217], [4.912, 9.278, 13.078], [4.949, 4.742, 16.318], [3.757, 8.228, 18.101], [5.19, 2.91, 10.512], [9.66, 0.846, 16.436], [9.806, 4.434, 16.355], [1.264, 2.088, 11.174], [2.031, 8.54, 16.221], [3.926, 3.854, 14.304], [1.938, 2.505, 14.362], [8.913, 7.479, 12.749], [0.73, 6.209, 16.242], [8.253, 10.069, 11.933], [6.375, 6.322, 16.269]]}, "structure_after_r2SCAN": {"cell_angstrom": [10.5, 10.5, 29.0], "elements": "Si Si Si O O Si O Si O O O O O Si O Si O Si O O O Si O O Si O O O O O Si Si Si O Si Si O Si O O O O Si O Si O O O O O Si Si O O O Si Si O O O Si O O Si O O O O O O O O Hf O O O Hf O O O O O O O O O O O Hf Hf O O O O Hf O Hf Hf Hf Hf Hf O O O O Hf O Hf O Hf Hf O O O O Hf O O Hf O Hf Hf Hf O O Hf Hf O Hf Hf O O O O Hf O O O O O O O O O Y O O O O O Y Sr O O Sr O Sr O Sr Y O Y", "tags": "100000100111101010100010000011111100110000011010001111111110111101101000122212212212222111111221112121211212122211211122211221112212212111221221111111111111111111", "positions_angstrom": [[6.217, 8.561, 14.354], [4.351, 6.326, 8.706], [2.448, 8.462, 7.857], [2.838, 4.144, 6.017], [7.627, 9.33, 5.159], [5.653, 1.527, 7.606], [5.278, 0.661, 8.875], [7.677, 0.293, 5.854], [6.146, 0.677, 6.287], [3.027, 5.52, 17.765], [8.751, 9.57, 18.881], [3.768, 6.153, 10.205], [7.159, 9.896, 14.451], [7.079, 5.138, 5.959], [5.366, 1.167, 12.409], [1.261, 4.443, 6.267], [2.044, 6.18, 12.152], [0.442, 7.311, 6.208], [3.082, 1.372, 9.896], [1.574, 8.473, 6.474], [0.241, 3.421, 5.466], [9.214, 2.897, 5.782], [8.912, 5.296, 12.064], [8.537, 1.519, 5.123], [8.112, 7.9, 5.789], [5.745, 7.101, 8.548], [7.882, 7.853, 7.41], [10.353, 6.924, 7.658], [1.7, 4.331, 10.321], [3.634, -0.206, 15.155], [10.493, 7.718, 9.107], [9.414, 10.281, 10.641], [8.32, 4.958, 10.633], [0.317, 6.384, 9.977], [7.291, 6.694, 8.399], [4.309, 4.074, 6.695], [4.4, 9.663, 10.72], [8.51, -0.205, 13.575], [3.362, 9.729, 8.205], [4.557, 2.524, 7.008], [8.149, 4.062, 5.398], [8.451, 0.153, 7.271], [8.473, 1.536, 8.14], [9.48, 8.765, 9.86], [3.873, 0.076, 9.481], [7.405, 5.312, 7.551], [1.385, 8.517, 9.065], [3.285, 7.091, 7.771], [7.002, 2.208, 8.21], [9.685, 7.836, 5.355], [4.655, -0.248, 12.232], [2.198, 6.591, 13.703], [8.106, 6.445, 9.764], [6.984, 7.156, 14.49], [1.178, -0.145, 14.534], [3.502, 8.649, 15.182], [2.57, 0.504, 14.138], [8.893, 0.974, 9.618], [0.311, 0.115, 11.252], [4.376, 4.826, 8.13], [2.859, 5.184, 11.145], [9.546, 4.166, 9.746], [3.677, 4.033, 11.881], [0.454, 4.839, 9.378], [0.984, 4.418, 7.886], [6.951, 4.213, 10.546], [3.066, 0.093, 12.67], [9.368, 2.627, 7.38], [9.472, 9.06, 14.085], [7.318, 6.586, 5.225], [1.026, 5.926, 5.629], [5.529, 4.662, 5.77], [2.078, 2.313, 19.668], [4.505, 5.762, 22.009], [6.992, 0.516, 23.768], [4.505, 9.262, 22.01], [4.561, 3.988, 18.087], [7.035, 5.762, 21.811], [1.788, 5.758, 21.832], [5.797, 4.054, 20.002], [6.992, 4.013, 23.765], [4.193, 0.508, 23.828], [9.086, 1.256, 13.922], [9.432, 7.51, 23.831], [1.747, 4.009, 23.788], [6.992, 7.519, 23.761], [9.762, 2.255, 22.016], [0.677, 0.497, 20.144], [2.099, 9.316, 19.72], [4.632, 0.596, 18.569], [3.182, 4.037, 19.836], [0.726, 2.21, 18.109], [5.794, 5.919, 18.008], [7.034, 9.269, 21.807], [3.044, 5.759, 23.411], [9.933, 7.388, 16.632], [9.903, 7.682, 18.628], [7.129, 2.438, 19.711], [10.88, 0.507, 22.311], [7.009, 9.066, 19.716], [8.285, 9.26, 23.396], [3.144, 7.913, 13.778], [1.789, 9.26, 21.83], [8.374, 4.069, 19.985], [2.677, 5.356, 14.624], [3.044, 2.258, 23.411], [8.273, 7.316, 19.702], [10.877, 4.007, 22.314], [5.806, 7.465, 20.148], [8.285, 5.76, 23.398], [3.044, 9.259, 23.412], [9.762, 9.258, 22.014], [0.734, 9.203, 18.183], [8.7, 2.003, 18.543], [7.037, 2.258, 21.808], [10.068, 0.5, 18.378], [5.899, 2.274, 18.163], [11.119, 7.583, 20.228], [8.285, 2.256, 23.397], [4.192, 7.509, 23.828], [5.623, 4.012, 22.292], [2.021, 5.701, 19.683], [7.122, 5.684, 19.59], [1.789, 2.254, 21.829], [4.508, 2.261, 22.012], [9.804, 3.888, 18.427], [10.751, 8.892, 15.582], [10.902, 5.766, 18.415], [5.622, 7.513, 22.29], [5.625, 0.512, 22.291], [5.045, 8.27, 15.609], [1.748, 7.511, 23.788], [9.431, 4.006, 23.829], [0.626, 3.911, 20.119], [10.878, 7.51, 22.313], [8.257, 5.211, 17.791], [3.294, 0.635, 20.097], [3.34, 9.616, 18.145], [1.749, 0.511, 23.788], [9.435, 0.506, 23.83], [3.416, 2.242, 18.01], [9.762, 5.759, 22.019], [4.191, 4.011, 23.826], [6.118, 0.533, 20.137], [10.587, 1.918, 15.285], [3.041, 7.473, 19.7], [0.742, 7.04, 14.307], [5.868, 9.395, 18.152], [5.316, 8.983, 13.052], [5.319, 4.179, 16.163], [4.354, 7.643, 18.001], [5.342, 2.69, 10.559], [9.988, 0.152, 16.419], [10.352, 3.931, 16.331], [1.555, 2.012, 11.448], [2.38, 8.077, 16.201], [4.248, 3.459, 14.125], [2.234, 2.087, 14.265], [9.692, 7.383, 12.292], [1.159, 5.728, 16.263], [8.361, 10.008, 11.926], [6.921, 5.615, 16.121]]}, "run_times": ["melt and quench of 2 cells with the learned potential PET-MAD, 64 runs (162 atoms): 1,998 to 7,492 s each on 4 vCPUs (AMD EPYC, Intel Xeon).", "r²SCAN relaxation, 128 runs (162 atoms): 122 to 1,138 s each on 16 vCPUs (AMD EPYC, Intel Xeon).", "HSE06 single point, 4 runs (162 atoms): 464 to 1,174 s each on 16 vCPUs (AMD EPYC, Intel Xeon)."]}